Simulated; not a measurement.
{"formula": "HgSb4S8", "space_group": "C2/c", "property": "relaxed structure and ground state", "method": {"name": "PBE", "program": "dft", "in_general": "The crystal is relaxed with density functional theory in a plane-wave PAW code, using PBE, a GGA functional, with spin. DFT starts from a learned potential's guess (PET-MAD or PET-OMat) where that lies near the starting structure, and from the starting structure too where the guess goes far. A few collinear magnetic orders are tried wherever a moment survives, and the relaxation keeps the starting symmetry unless such an order lowers it. All this is at 0 K, for perfectly ordered crystals, without zero-point energy, spin–orbit coupling, a Hubbard U or long-range dispersion forces."}, "structure": {"cell": {"a": 22.539, "b": 3.986, "c": 30.761, "beta": 104.01}, "sites": [["Hg", "4a", 0, 0, 0], ["Hg", "4e", 0, 0.5075, 0.25], ["Sb", "8f", 0.0714, 0.0138, 0.8682], ["Sb", "8f", 0.0714, 0.491, 0.1181], ["Sb", "8f", 0.2162, 0.4738, 0.0422], ["Sb", "8f", 0.216, 0.0551, 0.792], ["S", "8f", 0.0385, -0.002, 0.6712], ["S", "8f", 0.0385, 0.5027, 0.4213], ["S", "8f", 0.0898, -0.0062, 0.5592], ["S", "8f", 0.0898, 0.5054, 0.3092], ["S", "8f", 0.1841, 0.4777, 0.229], ["S", "8f", 0.1842, 0.0066, 0.9791], ["S", "8f", 0.2237, 0.015, 0.6485], ["S", "8f", 0.2234, 0.4931, 0.8986]], "relaxed_in": "PBE", "starting_structure": "a measured one from the Crystallography Open Database", "before_relaxation": {"space_group": "C2/c", "cell": {"a": 21.426, "b": 3.995, "c": 30.154, "beta": 104.26}, "sites": [["Hg", "4a", 0, 0, 0], ["Hg", "4e", 0, 0.4966, 0.25], ["Sb", "8f", 0.0747, 0.062, 0.8695], ["Sb", "8f", 0.0751, 0.4411, 0.1194], ["Sb", "8f", 0.2133, 0.435, 0.0423], ["Sb", "8f", 0.2137, 0.1015, 0.7917], ["S", "8f", 0.0394, 0.0128, 0.6727], ["S", "8f", 0.0387, 0.4879, 0.4226], ["S", "8f", 0.0936, 0.0013, 0.5595], ["S", "8f", 0.0937, 0.4915, 0.3101], ["S", "8f", 0.1814, 0.4673, 0.2278], ["S", "8f", 0.1817, 0.0138, 0.978], ["S", "8f", 0.2224, 0.0226, 0.6487], ["S", "8f", 0.2219, 0.4866, 0.8986]]}}, "values": {"volume_Å3_per_atom": 25.78, "density_g_per_cm3": 4.68, "formation_energy_eV_per_atom": -0.228, "band_gap_eV": 1.13, "least_direct_gap_eV": 1.35, "magnetic_order": "none"}, "measured": ["Measured at an unlisted temperature: a = 21.426 Å, b = 3.995 Å, c = 30.154 Å and β = 104.26° (Borisov et al., Crystallography Reports 55, 224, 2010; COD 9017849). The relaxed volume is 7.2% larger. In the measured cell, the relaxed fractional coordinates put every atom within 0.22 Å of its measured place."], "notes_on_the_results": {"notes": ["Relaxed HgSb₄S₈: space group C2/c, 52 atoms in the primitive cell, 25.78 Å³ per atom, 4.68 g/cm³", "Neighbours: Hg1 and Hg2 have 2 S at 2.37 Å (180° apart) [4 more S at 3.40 to 3.42 Å]. Sb1, Sb2, Sb3 and Sb4 have 5 S at 2.48 to 2.94 Å [more S from 3.49 Å]. S1, S2, S5 and S6 have 3 Sb at 2.48 to 2.85 Å. S3 and S4 have 1 Hg at 2.37 Å and 2 Sb at 2.74 to 2.85 Å. S7 and S8 have 1 S at 2.09 Å and 2 Sb at 2.71 to 2.94 Å. The shortest Sb–Sb distance is 3.77 Å and Hg–Hg 3.99 Å.", "The strongest bonds, judged by their lengths, form layers, and the shortest contact between those is Sb–S at 3.49 Å.", "DFT ends in this structure both from the starting structure and from a learned potential's guess.", "Formation energy: −0.228 eV per atom, from bcc Hg (space group Im-3m; PBE puts this form 12 meV per atom lower than α-Hg), rhombohedral Sb (space group R-3m) and orthorhombic S₈ (space group Fddd).", "Magnetism: no moments survive from a start with parallel spins.", "Band gap (PBE): 1.13 eV, indirect, from a point near k = (0.51, 0.23, 0.03) to a point near k = (0.44, 0, −0.35). The least direct gap is 1.35 eV, at a point near k = (0.22, 0, −0.23). Here k is in the reciprocal axes of the conventional cell."]}, "run_times": {"this_calculation": ["The learned potential PET-MAD, first guess at the structure, which DFT may not use (52 atoms): 16 s on 4 vCPUs (Intel Xeon).", "PBE single point, 2 runs (52 atoms, 12 k-points, spin-polarised): 19 to 55 s each on 16 vCPUs.", "PBE relaxation, 3 runs (52 atoms): from 21 s (40 k-points, 2 steps) to 82 s (12 k-points, 17 steps) on 16 vCPUs, summing to 3.0 min.", "PBE single point with band energies, 6 runs (52 atoms, 12 k-points): from 17 s (bands at 15 k-points) to 79 s (bands at 36 k-points) on 16 vCPUs (Intel Xeon), summing to 4.5 min.", "Together these used 2.4 vCPU-hours."]}}